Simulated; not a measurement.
{"formula": "Mg6Cu6Zn", "space_group": "P6/mmm", "property": "orbital make-up of the electronic states", "method": {"name": "r²SCAN, with Löwdin's projections of the states", "program": "our DFT code", "known_error": "In our tests on 61 crystals, our DFT code and VASP agreed within 0.05 eV on a centre and 1 point on a share nine times in ten, but another choice of orbitals often changes a share by 10 to 60% of itself, and typically moves a centre by 0.1 eV, or by 0.3 for an early metal's d and 0.7 for a metal's p."}, "notes": ["Our DFT code projects the states on free atoms' orbitals, made orthogonal by Löwdin's method, and our own script averages over energy, so counts and shares are approximate.", "A shell's centre is the mean energy of the middle 80% of its filled states, over all its element's atoms, and its marks are the means around their 10% and 90% points. Its count includes its share of the bonds, so a formally empty shell has one too.", "In our tests against measurement (in arXiv:1505.05245 and arXiv:2007.11150), r²SCAN put the d states of Zn and Cd 1.6 to 3.2 eV too high.", "Energies are from the Fermi level, and states are counted down to −12 eV, or −17 for Zn 3d. A shell may have gaps between its marks, so its centre is a mean and needn't be a level. Weight in a distant band can pull a mark far out, and the centre too.", "Densities of states are of both spins, and are converged to about 5%, except beside narrow peaks and in dips. Those at the Fermi level are averaged over about 0.1 eV, so beside a steep edge they take in its tail."], "caution": "Some of these results are doubtful; see the notes after them.", "structure": {"cell": {"a": 5.116, "c": 9.019}, "sites": [["Mg", "2c", "1/3", "2/3", 0], ["Mg", "2d", "1/3", "2/3", 0.5], ["Mg", "2e", 0, 0, 0.3258], ["Cu", "6i", 0.5, 0, 0.2457], ["Zn", "1a", 0, 0, 0]], "relaxed_in": "r²SCAN", "starting_structure": "a calculated one from the Alexandria database"}, "values": {"filled_shells": {"Cu 3d": {"electrons_per_atom": 9.8, "centre_eV": -3.27, "lower_mark_eV": -4.1, "upper_mark_eV": -2.4}, "Zn 3d": {"electrons_per_atom": 10.0, "centre_eV": -7.43, "lower_mark_eV": -7.5, "upper_mark_eV": -7.4}}, "states_at_the_fermi_level_per_eV_per_atom": 0.3, "mean_states_per_eV_per_atom_in_ranges_from_the_fermi_level": {"−1.5 to 0 eV": 0.34, "−0.3 to 0 eV": 0.33, "0 to 0.3 eV": 0.28, "0 to 1.5 eV": 0.28}, "shares_at_the_fermi_level_percent": {"Cu 3d": 9, "the rest": 91}, "states_at_the_fermi_level_per_eV_per_atom_of_its_element": {"Cu 3d": 0.061, "Zn 3d": 0.004}}, "ground_state": {"method": "r²SCAN", "program": "our DFT code", "energy_above_hull_meV_per_atom": 99, "magnetic_order": "none"}, "notes_on_the_results": {"notes": ["Within 1.5 eV of the Fermi level the density of states, per eV and atom and averaged over about 0.1 eV, is highest (0.38) at −0.90 eV. Within 1.5 eV of the Fermi level it is lowest (0.21) at +0.45 eV.", "The rest of the states lies in shells that aren't named, such as most elements' outer s, or in no orbital, as between the atoms. At the Fermi level it is so large that the named shells are a poor description. Most metals' empty p shells aren't projected on, so their neighbours' counts and shares take in part of that weight."]}, "run_times": {"this_property": ["Our DFT code, r²SCAN single point with density of states (13 atoms, 256 k-points, 1,800-point k-mesh for the density of states): 28 s on 16 vCPUs (Intel Xeon)."]}}